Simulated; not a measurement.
{"formula": "Sc2FePd", "space_group": "P4/mmm", "property": "orbital make-up of the electronic states", "method": {"name": "r²SCAN, with Löwdin's projections of the states", "program": "our DFT code", "known_error": "In our tests on 61 crystals, our DFT code and VASP agreed within 0.05 eV on a centre and 1 point on a share nine times in ten, but another choice of orbitals often changes a share by 10 to 60% of itself, and typically moves a centre by 0.1 eV, or by 0.3 for an early metal's d and 0.7 for a metal's p."}, "notes": ["Our DFT code projects the states on free atoms' orbitals, made orthogonal by Löwdin's method, and our own script averages over energy, so counts and shares are approximate.", "A shell's centre is the mean energy of the middle 80% of its filled states, over all its element's atoms, and its marks are the means around their 10% and 90% points. Its count includes its share of the bonds, so a formally empty shell has one too.", "Energies are from the Fermi level, and states are counted down to −12 eV, or −17 for Sc 3d. A shell may have gaps between its marks, so its centre is a mean and needn't be a level. Weight in a distant band can pull a mark far out, and the centre too.", "Densities of states are of both spins, and are converged to about 5%, except beside narrow peaks and in dips. Those at the Fermi level are averaged over about 0.1 eV, so beside a steep edge they take in its tail.", "The rest of the states lies in shells that aren't named, such as most elements' outer s, or in no orbital, as between the atoms. Most metals' empty p shells aren't projected on, so their neighbours' counts and shares take in part of that weight.", "The d shell of Sc is wide enough to take in part of the neighbours' states, so its weight in the filled states and at the Fermi level can be too high.", "The remaining notes are on the crystal's structure and ground state.", "r²SCAN puts the magnetic metals Cr, Fe and Co too low in energy beside many of their compounds, so one that has been made can seem unstable, most of all where that element is among its competing phases.", "r²SCAN can give a metal moments that are too large, or that the real one lacks, and can choose the wrong order."], "values": {"filled_shells": {"Sc 3d": {"electrons_per_atom": 1.9, "centre_eV": -1.84, "lower_mark_eV": -4.1, "upper_mark_eV": -0.3}, "Fe 3d": {"electrons_per_atom": 6.8, "centre_eV": -1.95, "lower_mark_eV": -3.1, "upper_mark_eV": -0.4}, "Pd 4d": {"electrons_per_atom": 9.3, "centre_eV": -3.64, "lower_mark_eV": -4.4, "upper_mark_eV": -2.5}}, "states_at_the_fermi_level_per_eV_per_atom": 0.9, "mean_states_per_eV_per_atom_in_ranges_from_the_fermi_level": {"−1.5 to 0 eV": 0.92, "−0.3 to 0 eV": 0.99, "0 to 0.3 eV": 0.83, "0 to 1.5 eV": 0.77}, "shares_at_the_fermi_level_percent": {"Fe 3d": 47, "Sc 3d": 32, "Pd 4d": 3, "the rest": 17}, "states_at_the_fermi_level_per_eV_per_atom_of_its_element": {"Sc 3d": 0.57, "Fe 3d": 1.71, "Pd 4d": 0.12}}, "structure": {"cell": {"a": 3.227, "c": 6.557}, "sites": [["Sc", "2g", 0, 0, 0.2399], ["Fe", "1c", 0.5, 0.5, 0], ["Pd", "1d", 0.5, 0.5, 0.5]], "relaxed_in": "r²SCAN", "starting_structure": "a calculated one from the Alexandria database"}, "ground_state": {"method": "r²SCAN", "program": "our DFT code", "energy_above_hull_meV_per_atom": 100, "magnetic_order": "ferromagnetic"}, "notes_on_the_results": {"notes": ["Within 1.5 eV of the Fermi level the density of states, per eV and atom and averaged over about 0.1 eV, is highest (1.13) at −0.95 eV. It stays above half of that from −1.43 to +0.38 eV. Within 1.5 eV of the Fermi level it is lowest (0.48) at the lower end of that range."]}, "run_times": {"this_property": ["Our DFT code, r²SCAN single point with density of states (4 atoms, 726 k-points, 4,000-point k-mesh for the density of states, spin-polarised): 70 s on 4 vCPUs (AMD EPYC)."]}}